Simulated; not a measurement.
{"formula": "Mg2Pt5ZnB2", "space_group": "P4/mbm", "property": "optical response and colour of a metal", "method": {"name": "r²SCAN", "program": "dft", "known_error": "In our tests on 21 metals, its reflectance near 633 nm missed the measured one by 4 percentage points in the median, but by 19 to 28 in copper, TiN and AuAl₂, and in an earlier test by 38 in VN."}, "notes": ["The spectrum is that of independent particles, without local fields or spin–orbit coupling. The free electrons' damping isn't calculated, but taken as 0.1 eV. The transitions between bands are smeared by 0.1 eV, and their lifetimes, which would smooth peaks and dips, are left out.", "A reflectance is a flat surface's at normal incidence, and the colour is that of its mirror reflection in daylight. They and ε are means over polarisations. The film is free-standing and has that mean ε, and the sunlight is AM1.5G. The sphere is far smaller than the wavelength, and a value for a range is a mean over photon energy.", "The lowest plasmon is taken as the first energy at which ε₁ rises through zero with an ε₂ under 2, or under 5 if that zero is sharp. The strongest peak of energy loss can lie far higher. Over 8 eV ε₁ often grazes zero, so the plasmon can be many eV wide, and another zero could have counted. Its energy hasn't been tested against measurement."], "structure": {"cell": {"a": 9.214, "c": 3.189}, "sites": [["Mg", "4g", 0.1746, 0.6746, 0], ["Pt", "2c", 0, 0.5, 0.5], ["Pt", "8j", 0.0739, 0.2133, 0.5], ["Zn", "2a", 0, 0, 0], ["B", "4g", 0.3729, 0.8729, 0]], "relaxed_in": "r²SCAN", "starting_structure": "a calculated one from the Alexandria database"}, "values": {"unscreened_plasma_energy_of_free_electrons_eV": 4.71, "least_unscreened_plasma_energy_over_polarisations_eV": 3.36, "polarisation_of_plasmon_and_onset": "along c", "lowest_plasmon_eV": 15.9, "interband_onset_eV": null, "reflectance_percent": {"450 nm": 53, "550 nm": 54, "633 nm": 55, "650 nm": 56}, "permittivity_at_633_nm": {"ε1": -2.7, "ε2": 18}, "interband_ε2": {"0.5 eV": 64, "0.75 eV": 50, "1 eV": 33, "1.25 eV": 24, "1.5 eV": 20, "2 eV": 18, "3 eV": 12, "5 eV": 6.5}, "plasmonic_quality_−ε1/ε2_at_633_nm": 0.15, "colour_CIELAB": {"L*": 79, "a*": 0, "b*": 2, "C*": 2}, "sunlight_absorbed_by_an_opaque_piece_percent": 40, "daylight_through_a_10_nm_film_percent": 25, "width_of_hyperbolic_range_eV": 0.0, "absorption_of_a_small_sphere_in_water_um2_per_um3": {"400 to 700 nm": 16, "700 to 1350 nm": 5.4}, "mean_interband_ε2_from_800_to_2500_nm": 37}, "ground_state": {"method": "r²SCAN", "program": "dft", "energy_above_hull_meV_per_atom": 32, "magnetic_order": "none"}, "notes_on_the_results": {"notes": ["The free electrons' plasma energy is 4.71 eV (3.4 across c and 6.6 along c). The plasmon is given for light polarised along c, where the crystal conducts best. That polarisation's ε₁ first rises through zero at 5.01 eV, but with an ε₂ of 5.5 that is too damped to count as a plasmon. The lowest zero that is sharp, or has little loss, is the plasmon at 15.90 eV.", "For light polarised along c, the ε₂ of the transitions between bands is already over 1 at 0.3 eV, the lowest energy that is looked at, so no onset is given. A clear window, in which it stays under 1 just above the plasmon, is looked for only where the plasmon lies under 5 eV.", "At 633 nm, by axis, ε is 1.2 + 18i across c and −11 + 20i along c. Depending on the polarisation, it reflects 50% across c and 66% along c, a contrast of 15 points by the unrounded values.", "The absorption of a small sphere of it in water has no strong, clear peak between 0.5 and 5 eV, but rises to 58 μm² per μm³ by 5 eV. The sphere's plasmon needs ε₁ near −3.5 and a small ε₂.", "From 1.49 eV to 3.06 eV, ε₁ is negative for one polarisation and positive for another, and that is the widest of several such stretches. But to count as hyperbolic it has to be larger in size than ε₂ in both, and no such range is 0.05 eV wide. Within that stretch it comes nearest at 2.68 eV, where ε is 2.2 + 14i across c and −11 + 10i along c."]}, "run_times": {"this_property": ["r²SCAN single point with independent-particle optics (20 atoms, 224 k-points, 112-point k-mesh for the optics, 267 bands, k·p interpolation between the k-points): 5.1 min on 4 vCPUs (Intel Xeon)."]}}